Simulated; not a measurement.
{"formula": "BiSbTe3", "space_group": "R3m", "property": "band gap", "method": {"name": "HSE06, without phonons or spin–orbit coupling, but for the values that name the coupling", "program": "dft", "known_error": "In our tests on 56 compounds of Tl, Pb or Bi, HSE06 without spin–orbit coupling missed the measured gap by 0.5 eV on average, and was usually too wide."}, "notes": ["The change that spin–orbit coupling makes to the gap is from HSE06 made self-consistent with it.", "The gap with the coupling is the one to compare with measurement.", "In our tests on 16 gaps under 4 eV, HSE06 with the coupling was 0.2 eV narrower than measured on average, and it can be 1 eV narrower in an ionic crystal."], "caution": "Some of these results are doubtful; see the notes after them.", "values": {"band_gap_eV": 0.64, "gap_type": "direct", "valence_top_at": "Γ", "conduction_bottom_at": "Γ", "least_direct_gap_eV": 0.64, "band_gap_with_spin_orbit_eV": 0.06, "gap_type_with_spin_orbit": "indirect", "least_direct_gap_with_spin_orbit_eV": 0.14}, "structure": {"cell": {"a": 4.338, "c": 31.257}, "sites": [["Bi", "3a", 0, 0, 0], ["Sb", "3a", 0, 0, 0.2046], ["Te", "3a", 0, 0, 0.3893], ["Te", "3a", 0, 0, 0.6006], ["Te", "3a", 0, 0, 0.8181]], "relaxed_in": "r²SCAN+rVV10", "starting_structure": "a calculated one from the Materials Project"}, "ground_state": {"method": "r²SCAN+rVV10", "program": "dft", "energy_above_hull_meV_per_atom": 2, "band_gap_eV": 0.49, "band_gap_with_spin_orbit_eV": 0.0, "magnetic_order": "none"}, "notes_on_the_results": {"notes": ["In so narrow a gap the coupling may have inverted the bands, which this calculation doesn't check."]}, "run_times": {"this_property": ["HSE06 single point with band energies (5 atoms, 100 k-points, bands at 9 k-points): 97 s on 16 vCPUs (AMD EPYC).", "HSE06+SOC single point with band energies, 5 runs (5 atoms, 100 k-points): from 3.6 min (bands at 2 k-points) to 15 min (bands at 12 k-points) on 16 vCPUs (AMD EPYC), summing to 47 min.", "Together these used 13 vCPU-hours."]}}